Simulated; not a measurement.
{"fragment": "H", "formula": "H", "covered_by": "H*, 18 in the cell, or 10.8 a nm²", "face": "Mo(321)", "about": "Part of a network of reactions for the thermal atomic layer deposition of Mo on itself. The slab was cut from the crystal at rev-vdW-DF2's lattice (a = 3.149 Å), and is 8.2 Å thick, with its lowest 45% of atoms held. It has narrow (110) terraces, between close-packed steps. In rev-vdW-DF2's tests of this slab with Cl, CO and an adatom, a finer k-mesh than the energies' moved an energy of adsorption by up to 0.02 eV (0.9%), a wider cell (where the site was the same) by 0.010 eV (0.5%), and more held layers by 0.007 eV (0.4%), where the percentages are of those energies' mean size.", "method": "Plane-wave PAW DFT in our DFT code. rev-vdW-DF2 made the structures and vibrations, from starts that learned potentials proposed, and r²SCAN+rVV10, optB88-vdW and RPBE are single points on those structures. optB88-vdW is close kin to rev-vdW-DF2, so their agreement shows little. RPBE has no dispersion, so it binds large fragments too weakly, to the slab and to each other. A star marks what is adsorbed. Energies are electronic, with no zero-point energy unless they say so. PET-MAD ran with D3 dispersion. The slab is Mo99, with its lowest 45 atoms held, in a cell of 1.67 nm² by 22.5 Å, with a dipole correction. Its k-mesh is 2×2 shifted for structures and 2×2 shifted for energies, which are extrapolated from a Gaussian smearing of 0.2 eV. Each energy had a search for lower electronic states. rev-vdW-DF2's also tested for a magnet, and the other methods have spin only where it found one. In a bond or a structure the slab's atoms are marked (s) and the layer's (l), and z is from the slab's highest atom under the layer alone. Atoms count as bonded within 1.22 times the sum of their covalent radii plus 0.1 Å, and hollows of different stacking aren't told apart. Wavenumbers are with the slab held still, so by the reduced mass the stretch of a bond to one of its atoms is too low, by up to about half where that atom is much the lighter. The layer is held still too, so the stretch of a heavy atom's bond to one of its light atoms can be several times too low. The layer's copies are spectators, and whatever the equation names is added to them. Every structure has that same count, which stay whole on the slab but are arranged anew, and its energy is taken against the layer alone, as its own search arranged it, which needn't be the lowest way. What is added can squeeze the spectators into the rest of a small cell, which can cost more than on a wide face at this coverage. Only a metal atom that is added, bare or in a complex, may bond to spectators, and not if one of its ligands is their like. Any other bond to one counts as another species, and so as another step. Whether such a layer would form, or last at a process's temperature, isn't tested here.", "the_layer_alone_in_rev-vdW-DF2": {"copies_by_their_bonds": {"H to 2 Mo": 9, "H to 3 Mo": 9}}, "known_errors": ["Against 9 binding energies of H, O and small molecules on Ru, Rh and Ir, derived from measurements, the mean absolute error was 0.33 eV (29% of the mean size) in rev-vdW-DF2, 0.49 (43%) in r²SCAN+rVV10, 0.33 (29%) in optB88-vdW and 0.29 (25%) in RPBE. In rev-vdW-DF2, all of them were too strong. RPBE's error is mostly that of NH₃ and two alkanes, which it binds too weakly or not at all. In rev-vdW-DF2, 7 differences between them of over 0.2 eV (0.61 on average) were 25% off, and 100% had the right sign. So rev-vdW-DF2 missed our pass mark (0.2 eV and 25%, with differences under 50% off and 85% right in sign). Trends between faces are barely tested. No measured case had a halogen, a precursor or a large ligand, or was on Mo or a compound.", "That check is of clean faces. Among spectators only two values were checked, water's binding among O on Ru and CO's barrier to burning among O on Rh (with 0.44 of a layer, against the measured 0.5), and the mean absolute error was 0.18 eV (20% of the mean size) in rev-vdW-DF2, 0.33 (37%) in r²SCAN+rVV10, 0.18 (21%) in optB88-vdW and 0.27 (30%) in RPBE. These are too few for a pass.", "A lower arrangement may exist. A fragment that is no step's reactant has seldom had such a start.", "Of 161 random states and tops on covered faces, a search twice as long from another seed found one lower by over 0.1 eV for 29 (18%), by 1.12 eV at most, and only a higher one for 25. It found one for 1 of the 2 that had none.", "In 14 random cases with no spin in the narrower cells, VASP's r²SCAN+rVV10 gave the saddles' heights over their two ends within 0.008 eV of this program's on average (1.0% of their mean size), and 0.04 eV at worst."], "search": "The learned potential PET-MAD relaxed 65 starts, and then 32 changes to the lowest. Another learned potential relaxed the lowest again. DFT relaxed 4 of the proposed structures.", "reaction": "0.5 H2(g) → H*", "its_energy_eV": {"covered": {"rev-vdW-DF2": -0.4, "r²SCAN+rVV10": -0.5, "optB88-vdW": -0.34, "RPBE": -0.25, "range": "0.25 eV, 67% of their mean size (0.16 eV without RPBE)", "signs": "agree"}, "clean": {"rev-vdW-DF2": -0.77, "r²SCAN+rVV10": -0.9, "optB88-vdW": -0.75, "RPBE": -0.69}}, "rise_from_the_clean_face_eV": {"rev-vdW-DF2": 0.36, "r²SCAN+rVV10": 0.4, "optB88-vdW": 0.42, "RPBE": 0.44, "range": "0.08 eV, 20% of their mean size (0.06 eV without RPBE)", "signs": "agree"}, "in_rev-vdW-DF2": {"bonded": "H to 2 Mo", "bonded_on_the_clean_face": "H to 2 Mo", "bonds_to_the_slab_Å": {"H1–Mo(s)": [1.88, 1.9]}, "bader_charge_e": -0.43, "work_function_eV": {"the_layer_alone": 5.09, "with_it": 5.11}, "wavenumbers_cm-1": "324 1179 1304", "to_the_nearest_spectators_Å": ["H1–H(l) 2.73", "H1–H(l) 2.82", "H1–H(l) 3.02"], "structure_Å": "H1 0.00 0.00 1.31; Mo(s) 1.25 0.50 0.00; Mo(s) -1.11 -0.82 0.00; H(l) -2.37 -1.35 1.30; H(l) 1.96 2.00 0.95; H(l) 2.98 0.05 0.79"}, "notes": ["Some of the clean face's values are from a cell of another width."], "run_times": ["a search for a fragment's layers with the learned potential PET-MAD (139 atoms): 1,909 s on 16 vCPUs (AMD EPYC).", "anneals by molecular dynamics, and relaxations with a learned potential, and not DFT (117 atoms): 124 s on one shared H100.", "relaxations with a learned potential, and not DFT, 2 runs (117 to 118 atoms): 2 s each on one shared H100.", "rev-vdW-DF2 relaxation of a slab in our DFT code, 8 runs (117 to 118 atoms): 101 to 269 s each on 16 vCPUs (AMD EPYC, Intel Xeon).", "rev-vdW-DF2 single point on a slab in our DFT code, with a search for lower electronic states, 3 runs (117 to 118 atoms): 72 to 689 s each on 16 vCPUs (AMD EPYC, Intel Xeon).", "a search for a fragment's poses with the learned potential PET-MAD (100 atoms): 100 s on 16 vCPUs (Intel Xeon).", "a search for a fragment's poses among spectators with the learned potential PET-MAD (118 atoms): 175 s on 16 vCPUs (AMD EPYC).", "r²SCAN+rVV10 single point on a slab in our DFT code, with a search for lower electronic states, 2 runs (117 to 118 atoms): 283 to 288 s each on 16 vCPUs (AMD EPYC).", "optB88-vdW single point on a slab in our DFT code, with a search for lower electronic states, 2 runs (117 to 118 atoms): 99 to 138 s each on 16 vCPUs (AMD EPYC, Intel Xeon).", "RPBE single point on a slab in our DFT code, with a search for lower electronic states, 2 runs (117 to 118 atoms): 40 to 127 s each on 16 vCPUs (AMD EPYC, Intel Xeon).", "rev-vdW-DF2 force constants of an adsorbate by finite differences in our DFT code (118 atoms): 166 s on 16 vCPUs (AMD EPYC)."]}